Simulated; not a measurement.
{"formula": "Cu2Ge(PO4)2(OH)2·4H2O", "space_group": "P2_1/c", "property": "magnetic ground state among collinear orders", "method": {"name": "r²SCAN", "program": "dft", "known_error": "On insulators without a U in our tests, it told rightly whether a magnet has a net moment or is an antiferromagnet in 124 of 135, missed measured ordered moments by 0.4 μB on average, and gave an order to 9 of 22 that really have none. Its competing phases and elements may have used any of our builds. Put on one zero, their energies agreed within 0.13 meV per atom in nine of ten, but about one magnetic run in fifty ended in another state."}, "notes": ["The moments are spins alone, and a site's is that within a sphere whose radius is about 0.4 of its atom's shortest bond.", "A label such as O6 counts that element's sites, in the structure's order."], "caution": "Some of these results are doubtful; see the notes after them.", "structure": {"cell": {"a": 5.088, "b": 8.466, "c": 13.275, "beta": 111.08}, "sites": [["Cu", "4e", 0.0296, 0.0531, 0.2663], ["Ge", "2a", 0, 0, 0], ["H", "4e", 0.0075, 0.1308, 0.4413], ["H", "4e", 0.2661, 0.7355, 0.8861], ["H", "4e", 0.2971, 0.5828, 0.1294], ["H", "4e", 0.353, 0.0418, 0.1689], ["H", "4e", 0.4563, 0.7002, 0.8211], ["P", "4e", 0.3989, 0.173, 0.901], ["O", "4e", 0.0978, 0.5513, 0.1106], ["O", "4e", 0.1506, 0.0665, 0.1427], ["O", "4e", 0.1979, 0.1681, 0.9652], ["O", "4e", 0.2633, 0.6939, 0.8173], ["O", "4e", 0.2965, 0.6485, 0.5173], ["O", "4e", 0.3314, 0.0441, 0.8151], ["O", "4e", 0.3813, 0.1604, 0.354]], "relaxed_in": "r²SCAN", "starting_structure": "a calculated one from the Materials Project"}, "values": {"magnetic_order": "antiferromagnetic", "kind_of_order_is_decided_in_this_method": false, "net_moment_μB_per_formula_unit": 0.0, "site_moments_μB": {"Cu": [0.73, -0.73], "O6": [0.05, -0.05], "O7": [0.05, -0.05]}, "list_of_orders": [{"order": "spins opposed in all of the Cu–Cu pairs at 4.25 Å, all at 5.09 Å, half at 6.39 Å and all at 7.03 Å", "energy_meV_per_magnetic_atom": -0.9}, {"order": "the ground state's order (spins opposed in all of the Cu–Cu pairs at 4.25 Å, none at 5.09 Å, all at 6.39 Å and all at 7.03 Å)", "energy_meV_per_magnetic_atom": -0.8}, {"order": "spins opposed in all of the Cu–Cu pairs at 4.25 Å, all at 5.09 Å, half at 6.39 Å and none at 7.03 Å", "energy_meV_per_magnetic_atom": -0.7}, {"order": "spins opposed in all of the Cu–Cu pairs at 4.25 Å, none at 5.09 Å, none at 6.39 Å and none at 7.03 Å", "energy_meV_per_magnetic_atom": -0.6}, {"order": "parallel spins", "energy_meV_per_magnetic_atom": 0}]}, "ground_state": {"method": "r²SCAN", "program": "dft", "energy_above_hull_meV_per_atom": 0}, "notes_on_the_results": {"notes": ["By their coarse meshes of k-points, the list's energies can be several meV off.", "The lowest orders that were compared lie within 1 meV per magnetic atom of each other, so in this method the crystal would order only below about 10 K, if at all, unless other pairs of spins couple more strongly.", "The magnetic order is undecided, since the lowest states are too close to rank with confidence. One of them has a net moment of 1.0 μB per formula unit, and the values are for another. Spins are opposed in all of the Cu–Cu pairs at 4.25 Å and in none at 5.09 Å. The spins form alternating (1 1 −1) layers, 2.1 to 2.3 Å apart.", "This is the lowest state found from 15 collinear starts. The list's distances and energies, per Cu, are from rougher runs with fewer k-points, on the structure relaxed from parallel spins. With the full k-points, and relaxed only where that promised a gain, this state lies 0.8 meV per Cu below parallel spins. Relaxing this order promised next to no gain, so its structure is the one to which the parallel start relaxed. The order that is lowest in the list has no final run to set against this one, so the pattern of the opposed spins is in doubt. The gap depends on the order: in r²SCAN and on the same k-points, another state, with a net moment of 1.0 μB per formula unit, has a gap that is 0.23 eV narrower. In the rougher runs, an opposed order at −0.9 meV per Cu has a gap in r²SCAN that is 0.31 eV wider than parallel spins'. The list leaves out further states, from −0.6 up.", "Without a U, the gap in r²SCAN of a compound with moments on an open d shell can be several times too narrow."]}}